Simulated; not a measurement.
{"formula": "Sr2ZnTe2F2", "space_group": "P-4m2", "property": "Seebeck coefficient against doping and temperature", "of": {"carriers": "holes"}, "method": {"name": "Boltzmann equation at a constant relaxation time, on HSE06's bands with spin–orbit coupling, as our own script fitted them to its levels and r²SCAN's", "program": "The DFT code and BoltzTraP2 26.3.1", "known_error": "In our only tests with gaps over 1 eV in r²SCAN, on three oxides and TiCoSb, whose gaps reach 2.2 eV, it fell short of all 14 measured coefficients, typically by a third. Our checks add no k-points between the lines that a note describes, so a value can occasionally be off by several times what they show, above all where many bands cross near an edge, as in a supercell."}, "notes": ["Each mass is that of one parabolic band with as many holes and the same conductivity or Seebeck coefficient.", "While one sign of carrier conducts, the coefficient depends on how the relaxation time changes with energy, and not on its length. The second set of values has scattering in proportion to the density of states, which in doped crystals missed measurements by more, nearly always falling short, and sometimes had the wrong sign.", "Doping only moves the Fermi level in the static crystal's bands, which is crude at 10²¹ per cm³. Phonon drag and polarons are left out, and whether the crystal can be so doped or so heated isn't calculated.", "The remaining notes are on the crystal's structure and ground state.", "The gap in r²SCAN is typically 20 to 30% too narrow, by our tests.", "With spin–orbit coupling a gap in r²SCAN is usually too narrow, so it needn't be nearer the real one than the gap without."], "caution": "Some of these results are doubtful; see the notes after them.", "values": {"net_doping_per_cm3": [1e+18, 1e+19, 1e+20, 1e+21], "seebeck_coefficient_microvolt_per_K": {"300 K": [506, 309, 133, 99], "600 K": [646, 449, 267, 135], "900 K": [724, 526, 334, 158]}, "seebeck_coefficient_with_scattering_by_density_of_states_microvolt_per_K": {"300 K": [469, 272, 82, 43], "600 K": [554, 356, 166, 84], "900 K": [632, 434, 244, 121]}, "seebeck_coefficient_by_axis_microvolt_per_K": {"a": {"300 K": [506, 310, 133, 99], "600 K": [646, 449, 267, 135], "900 K": [724, 526, 334, 158]}, "c": {"300 K": [null, null, null, null], "600 K": [null, null, null, null], "900 K": [null, null, null, null]}}, "conductivity_over_relaxation_time_1e18_per_ohm_m_s": {"300 K": [0.041, 0.4, 3.6, 27], "600 K": [0.033, 0.32, 3.1, 27], "900 K": [0.029, 0.29, 2.8, 26]}, "conductivity_over_relaxation_time_by_axis_1e18_per_ohm_m_s": {"a": {"300 K": [0.061, 0.6, 5.4, 41], "600 K": [0.049, 0.48, 4.6, 40], "900 K": [0.043, 0.43, 4.2, 39]}, "c": {"300 K": [null, null, null, null], "600 K": [null, null, null, null], "900 K": [null, null, null, null]}}, "fermi_level_below_the_valence_band_top_eV": {"300 K": [-0.09, -0.03, 0.05, 0.19], "600 K": [-0.25, -0.13, 0.0, 0.17], "900 K": [-0.44, -0.26, -0.08, 0.15]}, "conductivity_mass_in_electron_masses": {"300 K": [0.69, 0.7, 0.78, 1.0], "600 K": [0.87, 0.87, 0.91, 1.0], "900 K": [0.98, 0.98, 1.0, 1.1]}, "seebeck_mass_in_electron_masses": {"300 K": [1.1, 1.1, 1.1, 3.6], "600 K": [1.6, 1.6, 1.8, 2.6], "900 K": [2.0, 2.0, 2.1, 2.2]}, "highest_power_factor_over_relaxation_time_1e10_W_per_m_K2_s": {"300 K": 27, "600 K": 49, "900 K": 65}, "doping_at_that_power_factor_per_cm3": {"300 K": 1e+21, "600 K": 1e+21, "900 K": 1e+21}, "seebeck_coefficient_at_that_power_factor_microvolt_per_K": {"300 K": 99, "600 K": 135, "900 K": 162}, "with_a_coefficient_of_at_least_100_microvolt_per_K": {"highest_power_factor_over_relaxation_time_1e10_W_per_m_K2_s": {"300 K": 27}, "doping_at_that_power_factor_per_cm3": {"300 K": 1e+21}, "seebeck_coefficient_at_that_power_factor_microvolt_per_K": {"300 K": 101}}, "gap_of_these_bands_eV": 2.43}, "structure": {"cell": {"a": 4.24, "c": 9.348}, "sites": [["Sr", "2g", 0, 0.5, 0.3569], ["Zn", "1a", 0, 0, 0], ["Te", "2g", 0, 0.5, 0.8273], ["F", "1c", 0.5, 0.5, 0.5], ["F", "1d", 0, 0, 0.5]], "relaxed_in": "r²SCAN", "starting_structure": "a calculated one from the Open Quantum Materials Database"}, "ground_state": {"method": "r²SCAN", "program": "dft", "energy_above_hull_meV_per_atom": 26, "magnetic_order": "none"}, "notes_on_the_results": {"notes": ["The bands are r²SCAN's, corrected by a fit to HSE06's own levels at 44 k-points. Near the edges the fit misses a point that is left out of it by about 1 meV, on average.", "The bands have a gap of 2.43 eV, against a gap of 2.07 eV in r²SCAN with spin–orbit coupling.", "Within 0.3 eV of their top, the valence bands have maxima at Γ (one valley).", "The sums count the calculated bands' states within 1.2 eV of the band edges, with BoltzTraP2's limit on the Fermi function's argument (fd._FD_XMAX) set to 60. For the second set, our script finds the mean squared velocity at each energy in bins of 0.005 meV, on up to eight randomly shifted k-meshes.", "BoltzTraP2 interpolated the bands from 824 k-points that symmetry leaves distinct, and misses further points near the edges by about 1 meV. The crystal's lattice planes lie up to 9.3 Å apart, so each k-point near a band edge was put on a line of 16 across the zone, at right angles to those planes. As a check, the sums were repeated with lines of half as many, and with a Fourier series that is smoother from one line to the next, each time with other random shifts. That changes the given tables of Seebeck coefficients and conductivities by 5% or less, with a coefficient's size taken as at least 86 μV/K and at most 500. Any that it changes by over 5%, or doesn't give, is null, as is an axis's coefficient wherever its conductivity is. So is any mass or power factor that rests on one, or itself changes by over 10%, or whose best doping isn't settled. The values along an axis are null wherever it conducts under 2% as well as the best, since the fit's errors of a few meV can exceed the bands' own dispersion along it.", "The values without an axis are for grains of all orientations side by side. It can conduct under 5% as well along c as it does at best, so the coefficient there is of little use.", "The highest power factor is sought among the dopings of 10¹⁷ to 10²¹ per cm³ that give the coefficient the carriers' own sign, and leave the Fermi level within 0.5 eV of the gap. At 300 and 600 K it is still rising at one of those limits. At 300 K its coefficient is under 100 μV/K in size, so the carriers' own conduction of heat would leave a poor thermoelectric."]}, "run_times": {"this_property": ["r²SCAN+SOC single point with band energies, 4 runs (7 atoms, 64 k-points): from 16 s (bands at 40 k-points) to 35 s (bands at 106 k-points) on 16 vCPUs (Intel Xeon), summing to 1.9 min.", "r²SCAN+SOC single point with band energies (7 atoms, 64 k-points, bands at 10 k-points): 24 s on 4 vCPUs (Intel Xeon).", "Gaussian-process model of a hybrid's correction to the bands, 3 runs: 1 to 2 s each on 4 vCPUs (AMD EPYC), summing to 5 s.", "HSE06+SOC single point with band energies, 2 runs (7 atoms, 36 k-points, light settings): 1.9 min (bands at 15 k-points) and 2.0 min (bands at 19 k-points) on 16 vCPUs (Intel Xeon).", "r²SCAN+SOC single point with band energies, 3 runs (7 atoms, 64 k-points, bands at 179 k-points): 38 to 40 s each on 16 vCPUs (Intel Xeon), summing to 1.9 min.", "BoltzTraP2, band interpolation and Boltzmann transport, 3 runs (7 atoms, 12 bands): from 22 s (824 irreducible k-points) to 31 s (436 irreducible k-points) on 4 vCPUs (AMD EPYC), summing to 80 s.", "BoltzTraP2, band interpolation and search for valleys (7 atoms, 12 bands, 293 irreducible k-points): 4 s on 4 vCPUs (AMD EPYC).", "Together these used 2.2 vCPU-hours."]}}